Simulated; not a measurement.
{"material": "amorphous Hf₆₈Ta₃₂ oxide", "nominal_atomic_percent": {"Hf": 21.52, "O": 68.35, "Ta": 10.13}, "how_its_cells_were_made": "The learned potential PET-MAD-S 1.6 cooled 6 melts of about 99 atoms (starting temperature 4400 to 4500 K) at 97 to 99 K/ps, with its pressure corrected to DFT's, to 45% of their starting temperature, and then to 300 K in a few ps. VASP, in r²SCAN+rVV10 without spin, then relaxed each glass's atoms and volume at 0 K. Springs kept the hot anions from pairing. So fast a quench leaves more disorder than a real glass has, and the composition may really crystallise or unmix.", "cell": "Number 4 of 6. One cell's values scatter about the glass's.", "atoms_in_the_cell": {"Hf": 21, "O": 67, "Ta": 10}, "structure": {"method": "A learned potential's quench, last relaxed in r²SCAN+rVV10 by our DFT code.", "cubic_cell_side_angstrom": 10.833, "positions_angstrom": {"Hf": [[6.01, 1.46, 6.4], [4.7, 10.15, 3.67], [10.36, 5.3, 7.21], [3.53, 7.39, 0.39], [10.12, 3.24, 4.06], [0.67, 6.02, 10.19], [3.0, 0.61, 1.09], [7.27, 9.24, 6.9], [4.55, 10.45, 8.81], [7.47, 4.03, 8.86], [9.44, 0.94, 2.11], [1.17, 0.5, 4.17], [0.65, 8.77, 1.36], [6.27, 9.8, 0.69], [9.86, 6.03, 2.52], [2.01, 3.9, 1.47], [8.19, 7.42, 9.59], [0.24, 2.31, 9.84], [6.74, 6.53, 2.04], [2.51, 7.49, 7.93], [4.33, 4.42, 4.26]], "O": [[0.51, 4.1, 5.79], [5.69, 10.35, 7.18], [7.81, 0.31, 6.2], [2.47, 3.0, 8.56], [3.19, 6.03, 3.98], [0.91, 9.45, 4.79], [4.65, 9.12, 10.52], [9.81, 1.24, 0.18], [6.32, 8.96, 5.1], [3.54, 8.82, 4.55], [8.87, 8.9, 5.44], [8.18, 10.66, 3.28], [6.14, 8.78, 2.61], [4.04, 6.73, 6.78], [6.61, 10.7, 9.63], [7.5, 2.22, 7.76], [8.98, 5.07, 4.25], [8.23, 5.48, 1.42], [3.21, 9.32, 8.03], [0.41, 7.44, 3.24], [1.81, 7.69, 10.03], [2.58, 8.14, 2.12], [2.24, 5.76, 0.78], [6.94, 5.86, 9.45], [0.97, 0.49, 9.18], [8.43, 4.66, 7.18], [0.6, 8.56, 7.96], [6.54, 5.94, 6.35], [4.03, 6.68, 9.28], [7.39, 8.08, 0.45], [6.23, 5.32, 3.72], [8.41, 7.46, 3.07], [8.52, 2.9, 5.52], [5.27, 0.8, 4.71], [3.69, 3.69, 0.08], [3.4, 3.45, 2.89], [4.92, 0.04, 1.76], [4.6, 1.6, 7.82], [7.63, 0.55, 0.95], [6.36, 2.62, 10.04], [1.57, 7.42, 5.96], [8.81, 8.83, 8.26], [1.27, 5.68, 8.21], [5.3, 4.29, 8.32], [10.32, 1.4, 5.13], [4.01, 1.09, 10.18], [1.98, 9.99, 0.5], [2.86, 0.28, 3.15], [6.45, 7.91, 8.25], [10.46, 6.97, 0.82], [10.81, 10.24, 2.51], [8.78, 2.63, 2.78], [10.7, 2.63, 7.75], [0.45, 1.91, 2.93], [10.14, 9.26, 10.58], [9.12, 0.61, 8.7], [10.35, 10.49, 6.87], [2.03, 1.45, 5.8], [3.28, 3.92, 5.92], [5.92, 3.39, 5.4], [0.53, 4.1, 10.68], [5.02, 6.4, 1.17], [8.92, 3.1, 9.81], [9.68, 6.09, 9.12], [1.7, 2.05, 0.6], [9.95, 6.87, 6.24], [0.36, 4.52, 2.72]], "Ta": [[1.88, 3.03, 6.71], [2.23, 7.59, 4.08], [4.3, 2.9, 9.41], [7.41, 4.61, 5.33], [7.88, 1.35, 10.06], [7.75, 9.02, 3.88], [5.38, 6.27, 7.96], [10.55, 10.01, 8.93], [10.72, 8.63, 6.15], [9.26, 1.45, 6.75]]}}, "density": {"method": "The volume that VASP's r²SCAN+rVV10 gave after the learned potential's quench.", "known_error": "It was 4% from the measured density (root mean square) in 45 oxide glasses and dense films.", "g_per_cm3": 8.66}, "thermal_conductivity": {"method": "Calculated by the harmonic theory of Allen and Feldman, in r²SCAN+rVV10 without spin, by our plane-wave PAW DFT code. That relaxed the cell's atoms again at its volume, to 0.003 eV/Å, and found its force constants by perturbation theory, at 500 eV and Γ. They were interpolated to 4×4×4 wavevectors, with the long-ranged forces of the Born charges. A mode's diffusivity sums its couplings to the others by the heat flux, and we gave that sum's delta function a Gaussian's standard deviation of 1.1 meV, which is four spacings of the lower half of the modes. The modes have Bose–Einstein statistics, and the structure is frozen at every temperature. Anharmonicity, the long free paths of sound waves, any electrons' heat and a film's interfaces are left out.", "known_error": "It usually reads low, and it failed its check on films. For about 55 bulk oxide glasses at room temperature, it gave a median 0.8 of the measured value, and 0.65 to 1.1 for eight in ten. About a quarter of those were measured as diffusivities, which we multiplied by our own heat capacities. For 19 oxide and nitride films the median was 0.8 too, but that range was 0.5 to 1.6, and it predicted the changes between one laboratory's films no better than assuming none. In–Zn and In–Ga–Zn oxides read 0.45 to 0.75, and no oxide of Hf or Zr could be checked. Other temperatures are nearly unchecked, and the cold values can be much lower still, as Si₃N₄'s was at 100 K.", "at_300_k_w_per_m_k": 0.733, "along_x_y_and_z_at_300_k_w_per_m_k": [0.766, 0.737, 0.696], "by_temperature_w_per_m_k": {"100 K": 0.36, "150 K": 0.492, "200 K": 0.596, "250 K": 0.674, "300 K": 0.733, "400 K": 0.81, "500 K": 0.854, "600 K": 0.881}}, "dielectric_response": {"method": "Perturbation theory in r²SCAN+rVV10 by our DFT code, on a shifted 2×2×2 mesh, with the ions' part from the harmonic modes at Γ. One soft mode can dominate that part in a cell.", "known_error": "These weren't themselves checked against measurements. In 356 oxide cells both constants were a median 2% above those of a method in VASP, whose static constant erred by about 25% against measured oxides. That one was 1.6 to 1.8 times too high for five of nine films with much La or Zr, and only 0.4 to 0.6 of the four highest measured constants, those of Nb₂O₅, SrTa₂O₆, LaLuO₃ and a bismuth borate.", "electronic_dielectric_constant": 4.27, "static_dielectric_constant": 18.1, "mean_born_charges_e": {"Hf": 5.08, "O": -2.47, "Ta": 5.86}}, "run_times": ["r²SCAN+rVV10 relaxation, perturbation theory with a field and Allen–Feldman sums in our DFT code (98 atoms): 702 s on 16 vCPUs (AMD EPYC)."]}